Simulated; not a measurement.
{"formula": "CsPt2Se3", "space_group": "R-3m", "property": "band gap", "method": {"name": "HSE06, without phonons or spin–orbit coupling, but for the values that name the coupling", "program": "dft", "known_error": "In our tests on nine compounds of Pd, Pt or Ir without moments, none an oxide, fluoride or chloride, HSE06 missed the measured gap by 0.3 eV on average, either way."}, "notes": ["The change that spin–orbit coupling makes to the gap is from HSE06 made self-consistent with it.", "Coordinates of k are in the reciprocal axes of the conventional cell."], "structure": {"cell": {"a": 7.399, "c": 21.166}, "sites": [["Cs", "6c", 0, 0, 0.1995], ["Pt", "3a", 0, 0, 0], ["Pt", "9e", 0.5, 0, 0], ["Se", "18h", 0.1624, 0.8376, 0.6075]], "relaxed_in": "r²SCAN+rVV10", "starting_structure": "a calculated one from the Materials Project"}, "values": {"band_gap_eV": 1.76, "gap_type": "direct", "valence_top_at": "zone-boundary point k = (0, 0.5, 1)", "conduction_bottom_at": "zone-boundary point k = (0, 0.5, 1)", "least_direct_gap_eV": 1.76, "band_gap_with_spin_orbit_eV": 1.59, "least_direct_gap_with_spin_orbit_eV": 1.59}, "ground_state": {"method": "r²SCAN+rVV10", "program": "dft", "energy_above_hull_meV_per_atom": 0, "band_gap_eV": 1.19, "band_gap_with_spin_orbit_eV": 1.0, "magnetic_order": "none"}, "run_times": {"this_property": ["HSE06 single point, 2 runs (12 atoms): 13 s (16 k-points) and 18 s (4×4×4 k-mesh) on 16 vCPUs.", "HSE06+SOC single point (12 atoms, 16 k-points): 55 s on 16 vCPUs (AMD EPYC).", "Together these used 23 vCPU-minutes."]}}